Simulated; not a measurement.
{"formula": "RbAsO2", "space_group": "Pbcm", "property": "Seebeck coefficient against doping and temperature", "of": {"carriers": "electrons"}, "method": {"name": "Boltzmann equation at a constant relaxation time, on r²SCAN's bands with spin–orbit coupling", "program": "The DFT code and BoltzTraP2 26.3.1", "known_error": "In our only tests with gaps over 1 eV in r²SCAN, on three oxides and TiCoSb, whose gaps reach 2.2 eV, it fell short of all 14 measured coefficients, typically by a third."}, "notes": ["BoltzTraP2 interpolated the bands from 286 k-points that symmetry leaves distinct, and misses further points near the edges by about 2 meV.", "Each mass is that of one parabolic band with as many electrons and the same conductivity or Seebeck coefficient.", "While one sign of carrier conducts, the coefficient depends on how the relaxation time changes with energy, and not on its length. The second set of values has scattering in proportion to the density of states, which in doped crystals missed measurements by more, nearly always falling short, and sometimes had the wrong sign.", "Doping only moves the Fermi level in the static crystal's bands, which is crude at 10²¹ per cm³. Phonon drag and polarons are left out, and whether the crystal can be so doped or so heated isn't calculated.", "The remaining notes are on the crystal's structure and ground state.", "The gap in r²SCAN is typically 20 to 30% too narrow, by our tests."], "caution": "Some of these results are doubtful; see the notes after them.", "structure": {"cell": {"a": 7.433, "b": 7.807, "c": 5.486}, "sites": [["Rb", "4d", 0.139, 0.1011, 0.25], ["As", "4d", 0.3494, 0.6357, 0.25], ["O", "4c", 0.7688, 0.25, 0], ["O", "4d", 0.2236, 0.4558, 0.25]], "relaxed_in": "r²SCAN", "starting_structure": "a measured one from the Crystallography Open Database"}, "values": {"net_doping_per_cm3": [1e+18, 1e+19, 1e+20, 1e+21], "seebeck_coefficient_microvolt_per_K": {"300 K": [-734, -536, -338, -146], "600 K": [-796, -598, -400, -203], "900 K": [-831, -633, -434, -237]}, "seebeck_coefficient_with_scattering_by_density_of_states_microvolt_per_K": {"300 K": [-709, -511, -314, -125], "600 K": [-777, -579, -381, -186], "900 K": [-834, -636, -438, -246]}, "seebeck_coefficient_by_axis_microvolt_per_K": {"a": {"300 K": [-850, -652, -456, -261], "600 K": [-875, -677, -477, -268], "900 K": [-867, -668, -469, -263]}, "b": {"300 K": [-734, -536, -337, -140], "600 K": [-789, -591, -392, -194], "900 K": [-821, -622, -424, -225]}, "c": {"300 K": [-732, -533, -336, -146], "600 K": [-798, -600, -402, -206], "900 K": [-837, -639, -440, -244]}}, "conductivity_over_relaxation_time_1e18_per_ohm_m_s": {"300 K": [0.01, 0.1, 1.0, 9.7], "600 K": [0.0088, 0.088, 0.88, 8.4], "900 K": [0.0077, 0.077, 0.76, 7.4]}, "conductivity_over_relaxation_time_by_axis_1e18_per_ohm_m_s": {"a": {"300 K": [0.00037, 0.0037, 0.038, 0.52], "600 K": [0.00075, 0.0075, 0.077, 0.87], "900 K": [0.00086, 0.0086, 0.086, 0.9]}, "b": {"300 K": [0.014, 0.14, 1.4, 13], "600 K": [0.012, 0.12, 1.2, 11], "900 K": [0.0098, 0.098, 0.98, 9.3]}, "c": {"300 K": [0.016, 0.16, 1.6, 15], "600 K": [0.014, 0.14, 1.4, 13], "900 K": [0.012, 0.12, 1.2, 12]}}, "fermi_level_above_the_conduction_band_bottom_eV": {"300 K": [-0.16, -0.1, -0.04, 0.03], "600 K": [-0.37, -0.25, -0.13, 0.0], "900 K": [-0.6, -0.42, -0.24, -0.05]}, "conductivity_mass_in_electron_masses": {"300 K": [2.8, 2.8, 2.8, 2.9], "600 K": [3.2, 3.2, 3.2, 3.4], "900 K": [3.7, 3.7, 3.7, 3.8]}, "seebeck_mass_in_electron_masses": {"300 K": [6.5, 6.5, 6.4, 5.8], "600 K": [5.2, 5.2, 5.2, 4.9], "900 K": [4.6, 4.6, 4.5, 4.4]}, "highest_power_factor_over_relaxation_time_1e10_W_per_m_K2_s": {"300 K": 21, "600 K": 35, "900 K": 41}, "doping_at_that_power_factor_per_cm3": {"300 K": 8e+20, "600 K": 1e+21, "900 K": 1e+21}, "seebeck_coefficient_at_that_power_factor_microvolt_per_K": {"300 K": -167, "600 K": -203, "900 K": -237}, "gap_of_these_bands_eV": 4.31}, "ground_state": {"method": "r²SCAN", "program": "dft", "energy_above_hull_meV_per_atom": 0, "magnetic_order": "none"}, "notes_on_the_results": {"notes": ["The bands have a gap of 4.31 eV, against a gap of 4.31 eV without spin–orbit coupling.", "Within 0.3 eV of their bottom, the conduction bands have minima at the zone-boundary point k = (0, 0, 0.5) (one valley, shared by 2 bands), at the zone-boundary point k = (0.5, 0, 0) (one valley, 0.10 eV higher) and at a point near k = (0.48, 0, 0.26) (2 valleys, 0.26 eV higher). Here k is in the reciprocal axes of the conventional cell. Valleys with a barrier of under 15 meV between them count as one.", "The values without an axis are for grains of all orientations side by side. It can conduct under 5% as well along a as it does at best, so the coefficient there is of little use.", "The highest power factor is sought among the dopings of 10¹⁷ to 10²¹ per cm³ that give the coefficient the carriers' own sign, and leave the Fermi level within 0.5 eV of the gap. At 600 and 900 K it is still rising at one of those limits."]}, "run_times": {"this_property": ["r²SCAN+SOC single point with band energies, 3 runs (16 atoms, 45 k-points): from 20 s (bands at 30 k-points) to 57 s (bands at 142 k-points) on 16 vCPUs, summing to 1.8 min.", "BoltzTraP2, band interpolation and Boltzmann transport (16 atoms, 13 bands, 286 irreducible k-points): 4 s on 4 vCPUs (AMD EPYC).", "BoltzTraP2, band interpolation and search for valleys (16 atoms, 13 bands, 286 irreducible k-points): 2 s on 4 vCPUs (AMD EPYC).", "Together these used 29 vCPU-minutes."]}}